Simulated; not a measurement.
{"stack_from_the_bottom_up": "Al-terminated CuAl2(110) | 4 atomic planes of Ti(0001) | Al-terminated CuAl2(110)", "subject": "The electrical resistance and the adhesion of a thin crystalline layer between two conductors, as at the floor of a via in a chip's wiring.", "series": ["Conductors on both sides of 4 atomic planes of Ti(0001) (what changes is the conductor, and with it the match of the lattices)", "Liners between two crystals of Al-terminated CuAl2(110) (what changes is the liner, which is one sheet, a film of about 1 nm, or a few such films)"], "method": {"structure": "Plane-wave PAW r²SCAN in our DFT code, at 0 K, with a smooth cutoff centred on 450 eV and no spin–orbit coupling. The slab has 50 atoms and 21 Å², with vacuum beyond it and a dipole correction. Its crystals share one plane lattice, at which each bulk was relaxed along the normal. Each lead's outer planes keep that bulk's spacing, and the upper ones move as one block. The rest was relaxed with 36 k-points in the plane and 0.2 eV of Gaussian smearing, without spin.", "search": "The learned potentials PET-MAD-XS and PET-MAD proposed forms, in 360 relaxations and short anneals. Those varied each crystal's translation and twin, and the number of each lead's atoms at its face (by whole formula units), which come from or go to its bulk. 2 of 2 independent searches ended within 0.01 J/m² of PET-MAD's lowest. r²SCAN relaxed 3 forms, and a further search followed. It held a compound lead's face at a fixed, higher count of atoms, in 1 separate run on the same potentials, with 45 relaxations and anneals in all. Added atoms could reach further out by their own volume, but forms whose first layers mixed were set aside. One more start came from our earlier trials on this stack, with other seeds or settings. Searches like the first, with that room, went on from its lowest forms for 405 more. r²SCAN relaxed 9 new forms, and the lowest of all that kept both leads' crystals whole is given. The faces, their terminations and orientation, and the repeat were chosen, and not searched. The interfaces were kept sharp, so mixing and reaction weren't tried.", "resistance": "Landauer transmission at zero bias between two semi-infinite perfect crystals, from plane-wave PAW DFT in our DFT code, in r²SCAN, PBEsol and LAK (the meta-GGA of Lebeda, Aschebrock and Kümmel), all on one structure. The junction's potential comes from a slab of 80 atoms, with about 15 Å or more of each crystal, k-points that span 38 Å or more, a Gaussian smearing of 0.1 eV and no search for lower electronic states. Each crystal's potential comes from a bulk run of its own. The plane waves fade out smoothly around 450 eV in r²SCAN, 360 eV in PBEsol and 570 eV in LAK. The conductance per area, G, is averaged over the electrons' energies at 300 K, with the atoms at rest, and is summed over 244 inequivalent k-points in r²SCAN, on a fixed mesh of 22×22. With G₁ and G₂ the perfect crystals' ballistic conductances, the specific resistance is 1/G − (1/G₁ + 1/G₂)/2, a formula that takes the arriving electrons' directions to be randomised. 1 fΩ m² is 10⁻¹⁵ Ω m².", "adhesion": "The work of adhesion parts two materials. A bare lead is left with a perfect, pure face, for which any atoms come from or go to its bulk, and a film stays on its other side. The stack has the same layers from both ends, so only its upper side was parted. Each half keeps the stack's plane lattice, and was shaken and relaxed by r²SCAN, with no search for reconstructions. The energies are single points with 80 k-points and 0.15 eV of smearing, extrapolated to none, each with a search for lower electronic states, which tries other magnetic orders in r²SCAN only. PBEsol and RPBE use r²SCAN's structures, scaled evenly to their own mean volume of the two leads."}, "checks_and_errors": {"resistance": "This method missed its lab check. On sharp joins of 27 pairs of elemental metals, the main method differed from the resistances measured in cold, mostly sputtered multilayers by a factor of 1.8 on average, with 16 too high, and several off by over threefold. A magnet counted by a quarter of the sum of its two spins' resistances. Without the 4 pairs that mix most in those samples the mean factor was 1.6. Where two pairs' measurements differ by over 75%, it ordered them rightly 83% of the time. Through a layer of h-BN it was many orders of magnitude under the one measurement, whose transferred sheet may not have been in clean contact. We found no usable measurement for a conducting liner, a residue or a compound's join. As a second code, SIESTA with TBtrans repeated 88 of our smaller junctions in PBEsol, on the same structures and by the same formula. Of those, 53 had a liner or residue, and 81 were drawn at random. It gave no result on 2 more. It hadn't finished 2 more. Our DFT code's whole resistance differed from SIESTA's by a median 1.9%, and by at most 17%.", "adhesion": "Works of adhesion missed our lab check, on 12 similar pairs, nearly all with Cu. Clean cells at 0 K differed from the measurements, most of which were made hot, by 99% of their size on average (10 too high).", "our_tests_of_these_stacks": "In 12 stacks, longer leads with refined k-points moved the resistance by under 4%, but by 9% through graphene. In eight, denser k-points moved the work by under 1%. Relaxing 4 Å more of each lead moved the work by up to 3%, and the resistance by up to 4% in six joins and by 5, 9 and 21% through three crystalline films. In 11 such stacks drawn at random, a search of twice the effort from another seed found a form over 0.01 J/m² lower once, by 0.08 J/m². The match matters more: Mo(001) | TiN(001) | Mo(001) had about three times the resistance and twice the adhesion with Mo[100] along TiN[110], atom for atom, as with their cube axes aligned, at 8:9 cells. ", "limits": "The film has no vacancies or grain boundaries, and its atoms are at rest, so it lacks a real film's own resistivity, and its resistance needn't rise with its thickness. A real liner is often amorphous, off its formula or oxidised. A small repeat has no widely spaced misfit dislocations, and fixes the crystals' orientation and strain."}, "layers_in_r²SCAN": {"lower CuAl2": {"crystal": "θ phase", "surface_cells": 1, "principal_strains_in_the_plane_percent": [2.0, 1.3], "strain_along_the_normal_percent": -1.4}, "Ti": {"crystal": "hcp", "surface_cells": 3, "principal_strains_in_the_plane_percent": [-2.4, -3.7], "height_from_its_lowest_atom_to_its_highest_A": 7.07, "mean_and_largest_distance_of_an_atom_from_its_crystal's_site_A": [0.04, 0.05], "least_angle_between_its_closest_rows_and_those_of_the_crystal_below_deg": 0}, "upper CuAl2": {"crystal": "θ phase", "surface_cells": 1, "principal_strains_in_the_plane_percent": [2.0, 1.3], "strain_along_the_normal_percent": -1.4, "least_angle_between_its_closest_rows_and_those_of_the_crystal_below_deg": 0}, "atoms_added_to_the_lower_and_the_upper_lead's_perfect_face": [3, 3]}, "resistance": {"by_method": {"r²SCAN": {"specific_resistance_fOhm_m2": 4.47, "conductance_per_fOhm_m2": 0.1788, "perfect_crystal's_ballistic_conductance_per_fOhm_m2": 0.894, "percent_of_channels_reflected": 80.0, "change_in_the_resistance_on_every_other_k_point_percent": -0.4}, "PBEsol": {"specific_resistance_fOhm_m2": 4.26, "conductance_per_fOhm_m2": 0.1872, "perfect_crystal's_ballistic_conductance_per_fOhm_m2": 0.925, "percent_of_channels_reflected": 79.8, "change_in_the_resistance_on_every_other_k_point_percent": -2.6}, "LAK": {"specific_resistance_fOhm_m2": 5.07, "conductance_per_fOhm_m2": 0.1609, "perfect_crystal's_ballistic_conductance_per_fOhm_m2": 0.875, "percent_of_channels_reflected": 81.6, "change_in_the_resistance_on_every_other_k_point_percent": -3.3}}, "range_across_methods_as_percent_of_their_mean": 17.6, "what_it_adds_to_a_via_of_10_by_10_nm_in_r²SCAN_ohm": 44.7}, "adhesion": {"Ti | upper CuAl2": {"work_of_adhesion_J_m2": {"r²SCAN": 3.59, "PBEsol": 3.74, "RPBE": 3.03}, "work_functions_of_the_parted_faces_in_r²SCAN_eV": {"lower half": 4.06, "upper half": 4.38}}}, "other_low_forms": [{"r²SCAN_energy_over_the_given_form_J_m2": 0.03, "r²SCAN_specific_resistance_fOhm_m2": 5.71, "doubts": ["Some of these results are doubtful; see the notes after them."], "notes_on_the_results": {"doubts": ["In r²SCAN: a crystal's potential in the slab strays from its bulk's by over 0.15 eV somewhere, so the slab may be too short."]}}], "with_copper_for_comparison": {"Cu(111) | 4 atomic planes of Ti(0001) | Cu(111)": {"specific_resistance_fOhm_m2": {"r²SCAN": 4.98, "PBEsol": 4.11, "LAK": 5.56}, "work_of_adhesion_J_m2": {"r²SCAN": 3.36, "PBEsol": 3.64, "RPBE": 2.73}}}, "bonds_and_charges_in_r²SCAN": {"lower CuAl2 | Ti": {"spacing_of_the_two_first_layers_A": 2.32, "their_ranges_of_heights_A": [0.3, 0.01], "pairs_of_the_two_materials": {"Al-Ti": {"shortest_A": 2.76, "within_3.19_A": {"per_nm2": 42.8, "mean_A": 2.84}}}, "atoms_at_the_interface": {"lower CuAl2": {"Al": {"atoms": 3}}, "Ti": {"Ti": {"atoms": 3}}}}, "Ti | upper CuAl2": {"spacing_of_the_two_first_layers_A": 2.32, "their_ranges_of_heights_A": [0.01, 0.3], "pairs_of_the_two_materials": {"Ti-Al": {"shortest_A": 2.76, "within_3.19_A": {"per_nm2": 42.8, "mean_A": 2.84}}}, "atoms_at_the_interface": {"Ti": {"Ti": {"atoms": 3}}, "upper CuAl2": {"Al": {"atoms": 3}}}}, "the leads' deeper relaxed planes": {"lower CuAl2": {"Al": {"atoms": 4}, "Cu": {"atoms": 2}}, "upper CuAl2": {"Al": {"atoms": 4}, "Cu": {"atoms": 2}}}}, "notes": ["The given form has 3 atoms added to each lead's perfect face. That takes diffusion, so a real interface needn't reach it. ", "In r²SCAN, PBEsol and LAK: a crystal's potential in the slab strays from its bulk's by over 0.15 eV somewhere, so the slab may be too short.", "r²SCAN found moments of up to 1.4 μB in the lower half, counting the slab's far faces.", "PBEsol found moments of up to 0.4 μB in the lower half, counting the slab's far faces.", "RPBE found moments of up to 1.0 μB in the lower half, counting the slab's far faces.", "The first layer of a lead with added atoms, whose spacing is given, ends at the widest gap in height that begins within 1 Å of its outermost atom."], "structure": {"about": "The relaxed slab. Its first 7 atoms and its next 7 are perfect crystal, which the lower and the upper lead continue.", "cell_A": [[4.8947, 0.0, 0.0], [-2.4473, 4.297, 0.0], [0.0, 0.0, 44.0]], "atoms_A": [["Al", -0.643, 1.505, 10.685], ["Al", 1.804, 0.142, 9.33], ["Al", 1.804, 2.869, 9.33], ["Al", -0.643, 1.505, 7.974], ["Cu", -1.867, 3.654, 7.237], ["Cu", 0.581, 3.654, 7.237], ["Al", 1.804, 1.505, 6.5], ["Al", -0.739, 1.5, 36.277], ["Al", 1.708, 2.863, 37.633], ["Al", 1.708, 0.136, 37.633], ["Al", -0.739, 1.5, 38.988], ["Cu", -1.963, 3.648, 39.725], ["Cu", 0.484, 3.648, 39.725], ["Al", 1.708, 1.5, 40.462], ["Ti", 0.161, 1.501, 19.945], ["Ti", 2.574, 2.913, 19.958], ["Ti", 2.574, 0.088, 19.96], ["Ti", 3.384, 1.501, 22.266], ["Ti", 0.926, 2.929, 22.268], ["Ti", 0.926, 0.071, 22.267], ["Ti", 0.136, 1.501, 24.698], ["Ti", 2.593, 2.929, 24.696], ["Ti", 2.594, 0.071, 24.697], ["Ti", 3.358, 1.5, 27.018], ["Ti", 0.945, 2.912, 27.006], ["Ti", 0.945, 0.088, 27.004], ["Al", 1.733, 1.499, 29.524], ["Cu", 0.568, 3.556, 31.327], ["Cu", -1.879, 3.745, 31.326], ["Al", 1.725, 1.503, 32.346], ["Al", 4.174, 0.087, 33.469], ["Al", -0.721, 2.916, 33.468], ["Al", 1.705, 1.499, 34.961], ["Cu", 0.484, 3.657, 35.556], ["Cu", -1.963, 3.639, 35.556], ["Al", -0.717, 2.933, 29.227], ["Al", 4.178, 0.068, 29.227], ["Cu", -0.819, 1.502, 31.333], ["Al", 1.785, 1.5, 17.44], ["Cu", 0.501, 3.748, 15.638], ["Cu", -1.946, 3.558, 15.637], ["Al", 1.792, 1.505, 14.617], ["Al", -0.659, 2.919, 13.495], ["Al", 4.236, 0.09, 13.495], ["Al", 1.808, 1.505, 12.002], ["Cu", 0.582, 3.645, 11.407], ["Cu", -1.866, 3.662, 11.407], ["Al", 4.235, 0.069, 17.737], ["Al", -0.659, 2.934, 17.737], ["Cu", -0.559, 1.504, 15.631]]}, "run_times": ["r²SCAN relaxation of a bulk crystal, in our DFT code, 2 runs (6 atoms): 8 to 13 s each on 16 vCPUs (AMD EPYC).", "r²SCAN relaxation of a bulk crystal, in our DFT code (2 atoms): 5 s on 8 vCPUs (AMD EPYC).", "r²SCAN relaxation of the bulk crystals on their common plane lattice, in our DFT code (6 atoms): 79 s on 16 vCPUs (Intel Xeon 6975P-C).", "search for the stack's forms with the learned potentials PET-MAD-XS and PET-MAD, 4 runs (44 to 50 atoms): 274 to 307 s each on 16 vCPUs (AMD EPYC).", "r²SCAN relaxation of the stack, in our DFT code, 4 runs (44 atoms): 160 to 614 s each on 16 vCPUs (Intel Xeon).", "search at one count of a lead's atoms with the learned potentials PET-MAD-XS and PET-MAD (47 atoms): 137 s on 16 vCPUs (AMD EPYC).", "r²SCAN relaxation of the stack, in our DFT code, 8 runs (44 to 50 atoms): 12 to 23 s each on one H100.", "r²SCAN single point of a strained bulk crystal, in our DFT code, 2 runs (6 atoms): 42 to 100 s each on 16 vCPUs (AMD EPYC, Intel Xeon).", "r²SCAN single point, in our DFT code, 7 runs (16 to 50 atoms): 119 to 1,594 s each on 16 vCPUs (AMD EPYC, Intel Xeon).", "r²SCAN relaxation of one of the parted halves, in our DFT code, 2 runs (16 to 31 atoms): 22 to 63 s each on 16 vCPUs (AMD EPYC).", "r²SCAN relaxation of one of the parted halves, in our DFT code (31 atoms): 14 s on one H100.", "PBEsol relaxation of a bulk crystal, in our DFT code, 2 runs (6 atoms): 15 s each on 16 vCPUs (AMD EPYC).", "PBEsol single point, in our DFT code, 4 runs (16 to 50 atoms): 72 to 482 s each on 16 vCPUs (Intel Xeon).", "RPBE relaxation of a bulk crystal, in our DFT code, 2 runs (6 atoms): 14 to 29 s each on 16 vCPUs (AMD EPYC).", "RPBE single point, in our DFT code, 4 runs (16 to 50 atoms): 53 to 239 s each on 16 vCPUs (AMD EPYC, Intel Xeon).", "PBEsol single point of a strained bulk crystal, in our DFT code, 2 runs (6 atoms): 33 s each on 16 vCPUs (Intel Xeon).", "RPBE single point of a strained bulk crystal, in our DFT code, 2 runs (6 atoms): 23 to 40 s each on 16 vCPUs (AMD EPYC, Intel Xeon).", "r²SCAN transmission in our DFT code, 3 runs (74 to 80 atoms): 35 to 47 s each on one H100.", "PBEsol transmission in our DFT code (80 atoms): 30 s on one H100.", "LAK transmission in our DFT code (80 atoms): 42 s on one H100.", "PBEsol transmission in our DFT code (74 atoms): 778 s on 32 vCPUs (Intel Xeon).", "LDA transmission in our DFT code (74 atoms): 460 s on 32 vCPUs (Intel Xeon)."]}